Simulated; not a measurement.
{"formula": "LaZr3N4", "space_group": "P6_3/mmc", "property": "optical response and colour of a metal", "method": {"name": "r²SCAN", "program": "dft", "known_error": "In our tests on 21 metals, its reflectance near 633 nm missed the measured one by 4 percentage points in the median, but by 19 to 28 in copper, TiN and AuAl₂, and in an earlier test by 38 in VN."}, "notes": ["The spectrum is that of independent particles, without local fields or spin–orbit coupling. The free electrons' damping isn't calculated, but taken as 0.1 eV. The transitions between bands are smeared by 0.1 eV, and their lifetimes, which would smooth peaks and dips, are left out.", "A reflectance is a flat surface's at normal incidence, and the colour is that of its mirror reflection in daylight. They and ε are means over polarisations. The film is free-standing and has that mean ε, and the sunlight is AM1.5G. The sphere is far smaller than the wavelength, and a value for a range is a mean over photon energy. The dip is the lowest clear local minimum from 390 to 750 nm, and its place is only rough.", "r²SCAN misplaces the f levels of La, so the transitions from or to them are unreliable.", "The lowest plasmon is taken as the first energy at which ε₁ rises through zero with an ε₂ under 2, or under 5 if that zero is sharp. The strongest peak of energy loss can lie far higher."], "values": {"unscreened_plasma_energy_of_free_electrons_eV": 5.06, "least_unscreened_plasma_energy_over_polarisations_eV": 4.83, "polarisation_of_plasmon_and_onset": "along c", "lowest_plasmon_eV": 2.68, "interband_onset_eV": null, "width_of_clear_window_above_plasmon_eV": 0.0, "reflectance_percent": {"450 nm": 10, "550 nm": 67, "633 nm": 82, "650 nm": 83}, "permittivity_at_633_nm": {"ε1": -7.7, "ε2": 2.5}, "dip_in_reflectance": {"wavelength_nm": 450, "reflectance_percent": 10}, "interband_ε2": {"0.5 eV": 101, "0.75 eV": 29, "1 eV": 15, "1.25 eV": 13, "1.5 eV": 8.7, "2 eV": 2.1, "3 eV": 2.5, "5 eV": 6.2}, "plasmonic_quality_−ε1/ε2_at_633_nm": 3.0, "colour_CIELAB": {"L*": 84, "a*": -1, "b*": 65, "C*": 65}, "sunlight_absorbed_by_an_opaque_piece_percent": 30, "daylight_through_a_10_nm_film_percent": 76, "width_of_hyperbolic_range_eV": 0.0, "absorption_of_a_small_sphere_in_water_um2_per_um3": {"400 to 700 nm": 44, "700 to 1350 nm": 3.4}, "mean_interband_ε2_from_800_to_2500_nm": 25}, "structure": {"cell": {"a": 3.302, "c": 22.468}, "sites": [["La", "2c", "1/3", "2/3", 0.25], ["Zr", "2a", 0, 0, 0], ["Zr", "4f", "1/3", "2/3", 0.6179], ["N", "4e", 0, 0, 0.1709], ["N", "4f", "1/3", "2/3", 0.058]], "relaxed_in": "r²SCAN", "starting_structure": "a calculated one from the Alexandria database"}, "ground_state": {"method": "r²SCAN", "program": "dft", "energy_above_hull_meV_per_atom": 21, "magnetic_order": "none"}, "notes_on_the_results": {"notes": ["The free electrons' plasma energy is 5.06 eV (4.8 across c and 5.5 along c). The plasmon is given for light polarised along c, where the crystal conducts best. With the transitions between bands, the lowest plasmon lies at 2.68 eV, where that polarisation's ε₁ rises through zero and ε₂, with the free electrons' part, is 1.8. By axis, the lowest plasmons are: 2.58 eV across c and 2.68 eV along c.", "For light polarised along c, the ε₂ of the transitions between bands is already over 1 at 0.3 eV, the lowest energy that is looked at, so no onset is given. It is over 1 at the plasmon, so no clear window, in which it would stay under 1, opens there.", "At 633 nm, depending on the polarisation, it reflects 85% across c and 76% along c, a contrast of 9 points.", "Between 0.5 and 5 eV, a small sphere of it in water absorbs with its most prominent peak at 2.25 eV, where its cross-section for each volume is 131 μm² per μm³ and ε is −3.4 + 1.7i. The sphere's plasmon needs ε₁ near −3.5 and a small ε₂.", "From 2.58 eV to 2.67 eV, ε₁ is negative for one polarisation and positive for another. But to count as hyperbolic it has to be larger in size than ε₂ in both, and no such range is 0.05 eV wide. Within that stretch it comes nearest at 2.62 eV, where ε is 0.40 + 1.4i across c and −0.53 + 1.8i along c."]}, "run_times": {"this_property": ["r²SCAN single point with independent-particle optics (16 atoms, 338 k-points, 189 bands, k·p interpolation between the k-points): 2.4 min on 4 vCPUs (AMD EPYC)."]}}